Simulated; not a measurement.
{"formula": "In2Ta3Cl9", "space_group": "C2/m", "property": "point defect", "of": {"defect": "interstitial H"}, "method": {"name": "DD-RSH-CAM supercell at one k-point, with the atoms held where r²SCAN+rVV10 left them after a search in PBEsol, and corrected for its size", "program": "VASP 6.6.1, with our DFT code for the band gap and the permittivities, and pydefect 0.10.1 for the correction", "known_error": "Hydrogen's levels were 0.13 eV from measured ones on average in eight semiconductors."}, "notes": ["Charges from +1 to −1 were calculated, in a supercell of 56 atoms whose images lie 11.1 Å apart. There, at one mean-value k-point, away from Γ, VASP relaxed 13 defect structures with PBEsol, and then, with r²SCAN+rVV10, the best at each charge that the defect held. A relaxation stops, often at its first step in the second functional, once it is predicted to gain under 4 meV more in the first or 8 meV in the second, and that gain is counted. One that runs out of steps may have up to 50 meV left. The size correction (after Kumagai and Oba) uses a static permittivity of 9.7 to 12.4 by axis.", "Only its likeliest places were calculated, so a lower one may have been missed. Only the nearest neighbours are listed, so longer bonds may be left out.", "The remaining notes are on the crystal's structure and ground state.", "The gap of a halide in r²SCAN+rVV10 is typically 25 to 35% too narrow, by our tests.", "With spin–orbit coupling a gap in r²SCAN+rVV10 is usually too narrow, so it needn't be nearer the real one than the gap without."], "caution": "Some of these results are doubtful; see the notes after them.", "structure": {"cell": {"a": 11.067, "b": 14.834, "c": 9.483, "beta": 117.2}, "sites": [["In", "8j", 0.1007, 0.1477, 0.34], ["Ta", "4i", 0.3992, 0, 0.1345], ["Ta", "8j", 0.1274, 0.4035, 0.1417], ["Cl", "4g", 0, 0.2686, 0], ["Cl", "4i", 0.1908, 0, 0.6609], ["Cl", "4i", 0.2698, 0, 0.3022], ["Cl", "8j", 0.033, 0.3838, 0.3294], ["Cl", "8j", 0.2096, 0.2218, 0.6745], ["Cl", "8j", 0.2288, 0.1163, 0.9908]], "relaxed_in": "r²SCAN+rVV10", "starting_structure": "a calculated one from the Materials Project"}, "values": {"host_band_gap_eV": 2.17, "stable_charges": null, "transition_levels": [{"charges": "+1/-1", "above_valence_band_eV": null, "below_conduction_band_eV": null}]}, "ground_state": {"method": "r²SCAN+rVV10", "program": "our DFT code", "energy_above_hull_meV_per_atom": 0, "magnetic_order": "none"}, "notes_on_the_results": {"notes": ["VASP then ran DD-RSH-CAM on two of the defect's structures and on the perfect cell, with the atoms held. Those are the states that were stable in r²SCAN or might become so, and the hybrid hasn't tested any other charge. The valence-band top is the perfect cell's highest level, moved by r²SCAN's step from its k-point to the true top, and the gap of 2.2 eV is DD-RSH-CAM's by our DFT code. These values leave out spin–orbit coupling, which narrows the ground state's gap by 0.12 eV. DD-RSH-CAM's share of exact exchange falls from 100% at short range to 20% at long range, which is the inverse of the crystal's electronic permittivity, and is half way between at 0.4 Å. Where a band edge is made of d levels whose shell isn't full, DD-RSH-CAM's gap can be far too wide: by 1 to 3 eV in the monoxides from MnO to NiO (Liu et al., 2020, J. Phys.: Condens. Matter 32, 015502). In our tests it is 0.7 eV too wide in TiO₂, whose shell is empty, and in LiCoO₂, whose cobalt has no moment, it is 6.5 eV where HSE06 gives 4.2.", "As the Fermi level rises through the gap, the defect's charge seems to go from +1 to −1. (+1/−1) isn't settled: at a charge of 0, the search for a trapped electron found only one that has at most a quarter of its orbital on any one atom, and whose depth this method can't give. Such a carrier can still be a small polaron that one atom shares with its neighbours. By r²SCAN or r²SCAN+rVV10, with the self-interaction taken out, most that we examined had over two thirds of their orbital on seven atoms. Whatever that state's energy, the charges +1 and −1 cross 1.46 eV above the valence-band top and 0.72 eV below the conduction-band bottom, so the donor level is at least that deep. The charge of −1 may not be stable at all, since the state at a charge of 0 may lie lower.", "Counting from the valence-band top, the study from r²SCAN+rVV10's energies, in HSE06's gap of 1.7 eV, has (+1/−1) unsettled at 1.03 eV. Not all of that study's levels are settled.", "At a charge of +1, it has 6 Ta at 2.07 Å. At a charge of −1, it has 2 In at 1.99 Å."]}, "run_times": {"this_property": ["Our DFT code, r²SCAN DFPT permittivity and Born charges with their ground state (28 atoms, 36 k-points, further k-points of its own for the field's response): 64 s on 16 vCPUs (Intel Xeon).", "Our DFT code, RPA@r²SCAN dielectric matrix at one q-point with its ground state (28 atoms, 1 k-point, 2,888 empty bands, 100 eV screening cutoff): 3.0 min on 16 vCPUs (Intel Xeon).", "Our DFT code, DD-RSH-CAM single point (28 atoms, 3×3×3 k-mesh): 5.2 min on 32 vCPUs (Intel Xeon).", "Our DFT code, DD-RSH-CAM's screened stand-in single point with band energies (28 atoms, 3×3×3 k-mesh, bands at 3 k-points): 6.1 min on 32 vCPUs (Intel Xeon).", "Our DFT code, r²SCAN single point (28 atoms, 16 k-points): 22 s on 4 vCPUs (AMD EPYC).", "Our DFT code, r²SCAN single point (28 atoms, 60 k-points): 17 s on 16 vCPUs (AMD EPYC).", "Our DFT code, r²SCAN single point with band energies, 2 runs (28 atoms, 16 k-points): 15 s (bands at 15 k-points) and 21 s (bands at 45 k-points) on 16 vCPUs (AMD EPYC).", "Our DFT code, HSE06 single point with band energies (28 atoms, 3×3×3 k-mesh, bands at 3 k-points): 4.2 min on 32 vCPUs (AMD EPYC).", "Our DFT code, r²SCAN single point with band energies (28 atoms, 36 k-points, bands at 4 k-points): 8 s on 16 vCPUs (AMD EPYC).", "Our DFT code, r²SCAN DFPT Γ-point phonons, permittivity and Born charges with their ground state (28 atoms, 36 k-points, further k-points of its own for the field's response): 3.1 min on 16 vCPUs (AMD EPYC).", "pydefect, finite-size charge corrections, 29 runs: 2 to 4 s each on 4 vCPUs (AMD EPYC), summing to 82 s.", "Its runs, timed or not, include those on the perfect crystal, and the semilocal search for the defect's structures."]}}